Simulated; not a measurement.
{"formula": "Co2Ni2Rh", "space_group": "C2/m", "property": "magnetic ground state among collinear orders", "method": {"name": "r²SCAN", "program": "dft", "known_error": "On metals of V to Ni other than oxides and halides in our tests, it told rightly whether a magnet has a net moment or is an antiferromagnet in 82 of 96, made strong magnets' net moments 14% too large on average, and gave moments to 13 of 22 that have no magnetic order. Its competing phases and elements may have used any of our builds. Put on one zero, their energies agreed within 0.13 meV per atom in nine of ten, but about one magnetic run in fifty ended in another state."}, "notes": ["The moments are spins alone, and a site's is that within a sphere whose radius is about 0.4 of its atom's shortest bond.", "Moments that are too large can reverse the polarisation's sign, as they do in iron.", "r²SCAN puts the magnetic metals Cr, Fe and Co too low in energy beside many of their compounds, so one that has been made can seem unstable, most of all where that element is among its competing phases.", "In our tests r²SCAN made most magnetic metals' net moments too large, a few by over half. A weak moment can be several times too large, and even a large one may not be real."], "caution": "Some of these results are doubtful; see the notes after them.", "values": {"magnetic_order": "ferromagnetic", "kind_of_order_is_decided_in_this_method": true, "net_moment_μB_per_formula_unit": 6.25, "magnetisation_T": 1.28, "site_moments_μB": {"Co": 2.08, "Ni": 0.84, "Rh": 0.84}, "spin_polarisation_at_fermi_level_percent": -61, "list_of_orders": [{"order": "parallel spins", "energy_meV_per_magnetic_atom": 0}, {"order": "spins opposed in half of the Co–Co pairs at 2.44 Å and none of the Ni–Ni pairs at 2.47 Å (0.6 μB on only half of the Ni and 0.1 μB on Rh)", "energy_meV_per_magnetic_atom": 131}, {"order": "spins opposed in all of the Co–Co pairs at 2.44 Å, all of the Ni–Ni pairs at 2.47 Å, none of the Co–Rh pairs at 2.52 Å and none at 2.55 Å (0.4 μB on Ni)", "energy_meV_per_magnetic_atom": 156}]}, "structure": {"cell": {"a": 7.959, "b": 3.607, "c": 5.615, "beta": 134.92}, "sites": [["Co", "4i", 0.4021, 0, 0.2077], ["Ni", "4i", 0.197, 0, 0.6005], ["Rh", "2a", 0, 0, 0]], "relaxed_in": "r²SCAN", "starting_structure": "a calculated one from the Alexandria database"}, "ground_state": {"method": "r²SCAN", "program": "dft", "energy_above_hull_meV_per_atom": 28}, "notes_on_the_results": {"notes": ["By their coarse meshes of k-points, the list's energies can be several meV off.", "The polarisation is averaged over about 0.1 eV, and is negative since it favours the minority spin.", "This is the lowest state found from 24 collinear starts. The list's distances and energies, per Co or Ni atom, are from rougher runs with fewer k-points, on the structure relaxed from parallel spins. With the two compared states relaxed and with the full k-points, the best other state lies 118 meV per Co or Ni atom higher. The list leaves out further states, from +169 up.", "The ground state leaves out spin–orbit coupling, which is strong on Rh, and can change or remove the moments, and with them the order and any gap."]}}